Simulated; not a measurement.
{"film": "amorphous In–W oxide (In:W = 5:1)", "defect": "one added H", "series": "Added H atoms in amorphous In–W oxide (In:W = 5:1), from site to site", "method": "Plane-wave PAW DFT in our DFT code, at the one k-point (¼, ¼, ¼) and at the film's own fixed lattice. r²SCAN found the structures, with the middle of a smooth cutoff at 330 eV in the searches and then at 540 eV. HSE06, DD-PBE0 and HISS are single points at those structures, at 510 eV. DD-PBE0 has 1/ε∞ = 0.258 of exact exchange, by the film's calculated ε∞, and HISS is a double range-separated hybrid. An even number of electrons was relaxed without spin, and then tested for a lower magnetic state in r²SCAN, but in the hybrids' single points only at saddles with a narrow gap, and where W has about a fifth or more of r²SCAN's highest filled level. \"HSE06, relaxed\" is no single point, but has each structure converged again in HSE06. At each charge DFT relaxed starting structures about the site, and for a full shell that stayed there a learned potential proposed more. The lowest form at the site was taken, which needn't be the lowest in the cell. Where hops were searched, it then settled, step by step, into any lower minimum that it reaches with its electrons kept, either over less than 0.2 eV or, if that minimum is no hop away, by a way no higher than its lowest hop. Values are for the settled form unless they say otherwise. No search was made for single electrons on one or two W ions, which r²SCAN may not hold. H was searched throughout one sphere, of radius 3.5 Å about an O, so its forms lie at different places. At +1 it's a hydroxyl. At −1 it was searched as H⁻ on metal, and separately as a hydroxyl beside two electrons that metals trap within 4.2 Å of the H, and a level takes the lower of those in each method unless it says otherwise. That second search mostly began by drawing two metals together as the O between them made way, or by making room for a lone pair on any Sn, Sb or Ge. It had no learned potential, hops or settling, so how fast its form arises is unknown, and charge 0 wasn't started from it. A hop moves an O or H by over 1.5 Å to another site, or changes what an H is bonded to. It keeps any trapped electrons at every minimum and saddle on its way, and in r²SCAN has a barrier back of at least 0.15 eV. Its barrier is r²SCAN's highest saddle over the start, with no zero-point energy or correction for images. Where it has several, those within 0.1 eV of that one were tested too, and some lower ones, as where its prefactor is large. Its rate adds the waiting time over any of them that lengthens the wait by a quarter or more in some method. An untested one may still be the slowest. A rate is along that one way, and counts no time in any minimum but the start. A hop's end may fall further. A single hop may be undone, so these aren't the activation energies of diffusion. Climbing-image nudged elastic bands (NEBs) ran towards the likeliest neighbouring minima. A saddle was sought at each hump, and any that converged was relaxed down both sides, until saddles, or NEBs with no hump, joined the two ends, or a few rounds had run. The lowest hops found are given, with each sort of end in turn. Rates are from harmonic transition-state theory with quantum modes and no thermal expansion, times Skodje and Truhlar's tunnelling factor for a parabolic barrier. A prefactor is one saddle's rate divided by exp(−barrier/kT), so it includes the zero-point energy, which the barrier leaves out. Every method's rate has r²SCAN's prefactor, in which any other mode within 15 cm⁻¹ of zero counts as 15. The modes are the whole cell's, at the lower cutoff. Structures and charges are r²SCAN's. A metal counts as bonded to O and to H within 2.65 and 2.45 Å for In and 2.55 and 2.25 Å for W. A bond to O is broken or made if it passes that by 0.15 Å on both sides. Coordinates are in Å from the O, the vacant site, the H or the middle of two H.", "film's_making": "The film is modelled by 6 cubic and periodic cells of 165 atoms, with no surface and no hydrogen of their own. They're fully oxidised (In at +3, W at +6), so no cation dopes them, and they have no carriers. A learned potential cooled each from a melt, at 30 K/ps from 1,900 to 700 K, at no pressure. Its cations began mixed at random, and cells so small can't show whether they would separate. r²SCAN relaxed the cells to zero pressure, though a cube keeps a shear stress, mostly of 1 to 2 GPa, and aged them: it put a vacancy (neutral, and +2) or a proton at each O, or a hydride beside each metal atom, relaxed, undid that and relaxed again, and kept forms that were over 0.04 eV lower with no O–O or metal–metal bond. A wider search can still find lower ones. A sputtered or ALD film isn't made so, and its structure may differ.", "known_errors": "A random sample of defects was repeated, across some tens of amorphous oxides of In or Sn with various other cations. At the same structures, 55 r²SCAN barriers differed in VASP by 0.04 eV (root mean square; 5% of their mean). Against the RPA at the same structures, 227 barriers differed by 14% of their mean in r²SCAN, 8% in HSE06, 7% in DD-PBE0 and 18% in HISS (root mean squares). On average r²SCAN's were 7% lower, and HISS's 7% higher. The following tests are of the same methods in amorphous In–Ga–Zn oxides, and not in this film. At 34 sites r²SCAN's search was repeated with twice the effort and another seed. Of their 50 lowest barriers, 37 stayed within 0.05 eV. The rest moved by a median of 24%, and three several-fold, mostly as the defect began in another form. At the full cutoff and with opposite finite differences, 12 hops' r²SCAN prefactors moved by 0.08 of a decade (root mean square; 20%), but the harmonic approximation itself wasn't tested. Converged again in cells eight times as large, in r²SCAN at the lower cutoff, 61 barriers moved by 0.10 eV (root mean square; 12% of their mean), and most where the defect rearranges the film widely. Nine more had saddles whose filled level lay over r²SCAN's conduction edge or within 0.3 eV of it, and at least four of those ionised. Even with their electrons kept at the defect, the nine fell by 25% on average (17% in HSE06 at those structures), and two by over 75%. ", "lab_check": "Nothing that this method gives for defects in this film has been checked against measurements. Against six measured amorphous oxides with Sn or Mg, HSE06's gaps were on average 31% too narrow, and HISS's and DD-PBE0's 12 and 15% off (root mean squares). What follows is of the same method in oxides of In, Ga and Zn alone. We found no measurement of single hops in a film, or of H⁻'s, so only H⁺'s long-range diffusion was tested. For H⁺ in crystalline In₂O₃, HSE06's diffusivity at 450 °C was 6 times the measured one, within our bar of 30 times, but its activation energy was 44% (0.21 eV) too high, which misses our bar of 25%. In amorphous InGaZnO₄, HSE06's diffusivity (a geometric mean of eight cells) was off from four measured ones by a factor of 12 (from the logarithms' root mean square), within the bar of 30, being about 12 times too low at 100 °C and 19 times too high at 400. Its activation energy was 54% (0.44 eV) over the slope through those four, which misses the bar of 25%, and the other methods' were 46 to 68% over. The search was widened after the first comparison, in which HSE06 had a factor of 14 and 61%. The four are from one study, by way of a later paper's figure, of films rich in H whose ratio we took to be 1:1:1, and don't lie on one line: deuterium's slope up to 200 °C is 0.89 eV, and H's from 300 °C is 1.29. In crystalline ZnO, where we set no bar as measured slopes disagree, HSE06's diffusivity at 300 °C was about 85 times two measured ones, which traps may lower. Models of films' anneals and transistors' drift that were built on like calculations have missed their tests against measurements.", "cell": {"atoms": "In50 W10 O105", "side_Å": 13.11, "film's_density_g/cm³": 6.73}, "site": "cell 1, site 114, an O that was chosen at random, apart from its cell's others", "charges": [{"charge": "+1", "start": {"hydrogen_is": "a hydroxyl", "hydrogen": [{"nearest_O_Å": 0.98, "next_O_Å": 1.72, "between_those_O_Å": 2.61, "nearest_O's_metals": "In at 2.10 Å (6 O), In at 2.12 Å (5 O), In at 2.43 Å (6 O)", "Bader_charge_e": 0.61}]}, "search": "26 relaxations at neighbouring places, 38 NEBs and 45 saddles", "hops": [{"hop": "the proton moves to another O", "saddles_on_the_way": 1, "H_moves_Å": [2.65], "film's_change": {"furthest_move": "O by 0.93 Å", "move_over_0.5_Å": "2 O and 2 In", "bonds_broken": "2 In–O and 1 W–O", "bonds_made": "2 In–O"}, "saddle": {"its_unstable_mode_moves_most": "H", "hydrogen": [{"nearest_O_Å": 1.147, "next_O_Å": 1.28, "between_those_O_Å": 2.39, "nearest_O's_metals": "W at 1.93 Å (6 O), In at 2.28 Å (6 O)", "Bader_charge_e": 0.63}], "atoms_within_3.5_Å_of_the_moving_H_xyz": "H 0.00 0.00 0.00; O 1.02 -0.13 0.51; O -1.27 0.16 -0.11; In -1.36 -1.03 1.59; O -0.23 2.32 1.06; W 1.52 1.40 1.59; In -1.18 2.42 -0.83; In 1.68 -2.31 0.48; O -0.52 -2.84 0.70; O 0.15 0.14 2.97; In -2.53 -0.67 -1.54; O 0.97 -2.44 -1.60; O -1.57 1.05 -2.52; O 2.35 2.34 0.38; O 1.90 0.43 -2.76", "imaginary_wavenumber_cm⁻¹": 594}, "end": {"hydrogen_is": "a hydroxyl", "hydrogen": [{"nearest_O_Å": 0.987, "next_O_Å": 1.98, "between_those_O_Å": 2.95, "nearest_O's_metals": "W at 2.05 Å (6 O), In at 2.37 Å (6 O), In at 2.60 Å (7 O)", "Bader_charge_e": 0.63}]}, "end_over_the_start_eV": {"r²SCAN": 0.07, "HSE06": -0.04, "DD-PBE0": -0.04, "HISS": -0.13, "HSE06, relaxed": -0.04}, "barrier_eV": {"r²SCAN": 0.53, "HSE06": 0.41, "DD-PBE0": 0.42, "HISS": 0.39, "HSE06, relaxed": 0.41}, "barrier's_range_across_methods": {"eV": 0.15, "percent_of_their_mean": 34}, "zero-point_change_eV": -0.07, "rates": {"100 °C": {"prefactor_THz": 9.5, "log10_of_the_rate_per_second": {"r²SCAN": 5.8, "HSE06": 7.4, "DD-PBE0": 7.3, "HISS": 7.8, "HSE06, relaxed": 7.5}, "range_in_decades": 2.0, "H's_rate_over_D's": 3.5}, "250 °C": {"prefactor_THz": 4.1, "log10_of_the_rate_per_second": {"r²SCAN": 7.5, "HSE06": 8.6, "DD-PBE0": 8.6, "HISS": 8.9, "HSE06, relaxed": 8.7}, "range_in_decades": 1.4, "H's_rate_over_D's": 2.5}, "400 °C": {"prefactor_THz": 2.6, "log10_of_the_rate_per_second": {"r²SCAN": 8.4, "HSE06": 9.3, "DD-PBE0": 9.3, "HISS": 9.5, "HSE06, relaxed": 9.4}, "range_in_decades": 1.1, "H's_rate_over_D's": 2.0}}}, {"hop": "the proton moves to another O", "saddles_on_the_way": 1, "H_moves_Å": [2.89], "film's_change": {"furthest_move": "O by 0.77 Å", "move_over_0.5_Å": "2 O", "bonds_broken": "2 In–O", "bonds_made": "1 In–O"}, "saddle": {"its_unstable_mode_moves_most": "H", "hydrogen": [{"nearest_O_Å": 0.964, "next_O_Å": 2.33, "between_those_O_Å": 2.65, "nearest_O's_metals": "In at 2.11 Å (6 O), In at 2.11 Å (5 O)", "Bader_charge_e": 0.53}], "atoms_within_3.5_Å_of_the_moving_H_xyz": "H 0.00 0.00 0.00; O 0.89 -0.19 -0.32; In -0.75 1.48 1.57; In 0.07 -1.22 -1.97; O -0.89 -2.15 -0.10; O -0.44 2.28 -0.29; O 0.05 -0.37 2.41; In 1.58 -1.41 1.26; O -2.53 0.38 1.38; In 1.42 2.28 -1.20; O 1.07 0.58 -2.78; O 2.35 1.83 0.72; In -2.64 -1.62 0.90; O -1.38 -0.08 -3.03", "imaginary_wavenumber_cm⁻¹": 177}, "end": {"hydrogen_is": "a hydroxyl", "hydrogen": [{"nearest_O_Å": 1.072, "next_O_Å": 1.35, "between_those_O_Å": 2.41, "nearest_O's_metals": "In at 2.04 Å (4 O), In at 2.08 Å (4 O)", "Bader_charge_e": 0.63}]}, "end_over_the_start_eV": {"r²SCAN": 0.34, "HSE06": 0.26, "DD-PBE0": 0.26, "HISS": 0.26, "HSE06, relaxed": 0.24}, "barrier_eV": {"r²SCAN": 0.67, "HSE06": 0.58, "DD-PBE0": 0.58, "HISS": 0.54, "HSE06, relaxed": 0.58}, "barrier's_range_across_methods": {"eV": 0.12, "percent_of_their_mean": 21}, "zero-point_change_eV": 0.03, "rates": {"100 °C": {"prefactor_THz": 0.78, "log10_of_the_rate_per_second": {"r²SCAN": 2.9, "HSE06": 4.0, "DD-PBE0": 4.0, "HISS": 4.5, "HSE06, relaxed": 4.1}, "range_in_decades": 1.7, "H's_rate_over_D's": 1.1}, "250 °C": {"prefactor_THz": 0.97, "log10_of_the_rate_per_second": {"r²SCAN": 5.6, "HSE06": 6.4, "DD-PBE0": 6.4, "HISS": 6.7, "HSE06, relaxed": 6.4}, "range_in_decades": 1.2, "H's_rate_over_D's": 1.1}, "400 °C": {"prefactor_THz": 1.1, "log10_of_the_rate_per_second": {"r²SCAN": 7.0, "HSE06": 7.7, "DD-PBE0": 7.7, "HISS": 8.0, "HSE06, relaxed": 7.7}, "range_in_decades": 0.9, "H's_rate_over_D's": 1.1}}}, {"hop": "the proton moves to another O", "saddles_on_the_way": 1, "H_moves_Å": [3.02], "film's_change": {"furthest_move": "In by 0.94 Å", "move_over_0.5_Å": "2 In and 1 O", "bonds_broken": "3 In–O and 1 W–O", "bonds_made": "2 In–O"}, "saddle": {"its_unstable_mode_moves_most": "H", "hydrogen": [{"nearest_O_Å": 1.167, "next_O_Å": 1.26, "between_those_O_Å": 2.37, "nearest_O's_metals": "In at 2.15 Å (6 O), In at 2.16 Å (5 O), In at 2.19 Å (6 O)", "Bader_charge_e": 0.61}], "atoms_within_3.5_Å_of_the_moving_H_xyz": "H 0.00 0.00 0.00; O -0.32 1.11 0.14; O 0.46 -1.11 0.37; In -0.70 0.15 2.02; In 1.61 1.45 -0.75; O 1.14 -0.41 -2.15; In 0.06 -2.24 -1.29; O 2.38 0.72 1.15; O -1.32 -1.16 -2.48; O -0.80 1.66 -2.46; In -1.39 2.79 -0.78; O -2.53 -0.84 1.87; In 1.44 -2.48 1.70; O 0.04 -1.54 3.07", "imaginary_wavenumber_cm⁻¹": 920}, "end": {"hydrogen_is": "a hydroxyl", "hydrogen": [{"nearest_O_Å": 0.974, "next_O_Å": 2.23, "between_those_O_Å": 2.56, "nearest_O's_metals": "In at 2.20 Å (6 O), In at 2.23 Å (5 O), In at 2.27 Å (5 O)", "Bader_charge_e": 0.59}]}, "end_over_the_start_eV": {"r²SCAN": 0.11, "HSE06": 0.01, "DD-PBE0": 0.01, "HISS": -0.05, "HSE06, relaxed": 0.0}, "barrier_eV": {"r²SCAN": 0.81, "HSE06": 0.82, "DD-PBE0": 0.83, "HISS": 0.9, "HSE06, relaxed": 0.79}, "barrier's_range_across_methods": {"eV": 0.11, "percent_of_their_mean": 14}, "zero-point_change_eV": -0.12, "rates": {"100 °C": {"prefactor_THz": 340.0, "log10_of_the_rate_per_second": {"r²SCAN": 3.5, "HSE06": 3.4, "DD-PBE0": 3.3, "HISS": 2.3, "HSE06, relaxed": 3.8}, "range_in_decades": 1.5, "H's_rate_over_D's": 4.5}, "250 °C": {"prefactor_THz": 100.0, "log10_of_the_rate_per_second": {"r²SCAN": 6.2, "HSE06": 6.1, "DD-PBE0": 6.0, "HISS": 5.3, "HSE06, relaxed": 6.4}, "range_in_decades": 1.1, "H's_rate_over_D's": 2.9}, "400 °C": {"prefactor_THz": 56.0, "log10_of_the_rate_per_second": {"r²SCAN": 7.7, "HSE06": 7.6, "DD-PBE0": 7.5, "HISS": 7.0, "HSE06, relaxed": 7.8}, "range_in_decades": 0.8, "H's_rate_over_D's": 2.3}}}], "notes": ["It also shifts to and from a neighbouring place, over less than 0.2 eV and with too low a barrier back to count as a hop."]}, {"charge": "−1", "start": {"hydrogen_is": "H on metal", "hydrogen": [{"nearest_O_Å": 2.413, "its_metals": "In at 1.93 Å (5 O), In at 2.10 Å (4 O), In at 2.17 Å (5 O)", "Bader_charge_e": -0.49}]}, "search": "22 relaxations at neighbouring places, 14 NEBs and 21 saddles", "ionising": "It can give electrons to the conduction band, as it becomes a hydroxyl. In r²SCAN the lowest such way found has its top 1.25 eV over the start. That is only an upper bound, and has no rate, since the band lies well over its true edge at this k-point.", "hops": [{"hop": "H moves among the metals", "saddles_on_the_way": 2, "H_moves_Å": [4.1], "film's_change": {"furthest_move": "O by 1.01 Å", "move_over_0.5_Å": "4 O", "bonds_broken": "3 In–O", "bonds_made": "4 In–O"}, "saddle": {"its_unstable_mode_moves_most": "H", "hydrogen": [{"nearest_O_Å": 2.31, "its_metals": "In at 1.95 Å (6 O), In at 2.16 Å (4 O), In at 2.33 Å (5 O)", "Bader_charge_e": -0.49}], "atoms_within_3.5_Å_of_the_moving_H_xyz": "H 0.00 0.00 0.00; In 0.91 1.18 1.27; In -1.62 -1.43 0.12; O 2.06 -0.89 0.56; In -0.88 1.47 -1.58; O -2.27 0.46 -0.33; O -0.10 2.59 -0.01; In 1.57 -1.70 -1.39; O -0.34 -2.57 -1.06; O 0.77 -0.17 2.97; O -0.82 -0.06 -2.98; O -0.79 -2.59 1.77; O -0.62 2.18 2.61; In 1.54 -2.08 2.31; O 2.81 2.01 0.45", "imaginary_wavenumber_cm⁻¹": 168}, "end": {"hydrogen_is": "H on metal", "hydrogen": [{"nearest_O_Å": 2.415, "its_metals": "In at 1.82 Å (5 O), In at 1.97 Å (5 O)", "Bader_charge_e": -0.45}]}, "end_over_the_start_eV": {"r²SCAN": 0.16, "HSE06": 0.31, "DD-PBE0": 0.31, "HISS": 0.37, "HSE06, relaxed": 0.31}, "barrier_eV": {"r²SCAN": 0.64, "HSE06": 0.76, "DD-PBE0": 0.77, "HISS": 0.87, "HSE06, relaxed": 0.78}, "barrier's_range_across_methods": {"eV": 0.23, "percent_of_their_mean": 30}, "zero-point_change_eV": -0.08, "rates": {"100 °C": {"prefactor_THz": 210.0, "log10_of_the_rate_per_second": {"r²SCAN": 5.7, "HSE06": 4.0, "DD-PBE0": 3.9, "HISS": 2.6, "HSE06, relaxed": 3.9}, "range_in_decades": 3.1, "H's_rate_over_D's": 1.3}, "250 °C": {"prefactor_THz": 150.0, "log10_of_the_rate_per_second": {"r²SCAN": 8.0, "HSE06": 6.8, "DD-PBE0": 6.8, "HISS": 5.8, "HSE06, relaxed": 6.7}, "range_in_decades": 2.2, "H's_rate_over_D's": 1.2}, "400 °C": {"prefactor_THz": 130.0, "log10_of_the_rate_per_second": {"r²SCAN": 9.3, "HSE06": 8.4, "DD-PBE0": 8.3, "HISS": 7.6, "HSE06, relaxed": 8.3}, "range_in_decades": 1.7, "H's_rate_over_D's": 1.2}}}, {"hop": "H moves among the metals", "saddles_on_the_way": 1, "H_moves_Å": [2.69], "film's_change": {"furthest_move": "O by 0.82 Å", "move_over_0.5_Å": "6 O", "bonds_broken": "3 In–O", "bonds_made": "3 In–O"}, "saddle": {"its_unstable_mode_moves_most": "H", "hydrogen": [{"nearest_O_Å": 2.132, "its_metals": "In at 1.96 Å (4 O), In at 2.17 Å (5 O)", "Bader_charge_e": -0.45}], "atoms_within_3.5_Å_of_the_moving_H_xyz": "H 0.00 0.00 0.00; In 0.57 -0.37 -1.84; O -1.66 1.20 0.61; In -1.92 -0.98 0.27; O 1.60 -1.59 -0.39; In 0.93 1.84 1.58; O -1.55 -0.68 -1.98; O 0.95 0.07 2.57; In 0.97 -2.05 1.65; In -1.21 2.21 -1.25; O 0.56 1.68 -2.18; O -1.23 -1.74 2.19; O 2.91 1.14 0.82", "imaginary_wavenumber_cm⁻¹": 388}, "end": {"hydrogen_is": "H on metal", "hydrogen": [{"nearest_O_Å": 2.179, "its_metals": "In at 1.78 Å (5 O), In at 1.98 Å (6 O)", "Bader_charge_e": -0.41}]}, "end_over_the_start_eV": {"r²SCAN": 0.31, "HSE06": 0.3, "DD-PBE0": 0.31, "HISS": 0.31, "HSE06, relaxed": 0.23}, "barrier_eV": {"r²SCAN": 0.8, "HSE06": 0.79, "DD-PBE0": 0.8, "HISS": 0.9, "HSE06, relaxed": 0.78}, "barrier's_range_across_methods": {"eV": 0.12, "percent_of_their_mean": 14}, "zero-point_change_eV": -0.05, "rates": {"100 °C": {"prefactor_THz": 45.0, "log10_of_the_rate_per_second": {"r²SCAN": 2.9, "HSE06": 3.0, "DD-PBE0": 2.9, "HISS": 1.5, "HSE06, relaxed": 3.1}, "range_in_decades": 1.6, "H's_rate_over_D's": 1.5}, "250 °C": {"prefactor_THz": 37.0, "log10_of_the_rate_per_second": {"r²SCAN": 5.9, "HSE06": 6.0, "DD-PBE0": 5.9, "HISS": 4.9, "HSE06, relaxed": 6.0}, "range_in_decades": 1.1, "H's_rate_over_D's": 1.4}, "400 °C": {"prefactor_THz": 34.0, "log10_of_the_rate_per_second": {"r²SCAN": 7.5, "HSE06": 7.6, "DD-PBE0": 7.6, "HISS": 6.8, "HSE06, relaxed": 7.7}, "range_in_decades": 0.9, "H's_rate_over_D's": 1.3}}}]}], "note_on_the_runs": "A run of rough relaxations has up to four, with the time of all and the steps of the longest.", "run_times": ["rough r²SCAN relaxations of a search, in our DFT code, 15 runs (166 atoms): 131 to 2,424 s each on 4 vCPUs (AMD EPYC, Intel Xeon).", "rough r²SCAN bands, with their saddles and descents, in our DFT code, 52 runs (166 atoms): 166 to 9,545 s each on 4 vCPUs (AMD EPYC, Intel Xeon).", "r²SCAN saddle search and single point, in our DFT code, 6 runs (166 atoms): 354 to 1,033 s each on 8 vCPUs (AMD EPYC, Intel Xeon).", "single points in HSE06, DD-PBE0, HISS, with the search for lower states, in our DFT code, 10 runs (166 atoms): 45 to 83 s each on one H100.", "HSE06 saddle search and single point, in our DFT code, 5 runs (166 atoms): 33 to 60 s each on one H100.", "r²SCAN relaxation and single point, in our DFT code, 5 runs (166 atoms): 328 to 1,171 s each on 8 vCPUs (AMD EPYC, Intel Xeon).", "HSE06 relaxation and single point, in our DFT code, 5 runs (166 atoms): 25 to 37 s each on one H100.", "the whole cell's rough r²SCAN force constants, by finite differences, in our DFT code, 7 runs (166 atoms): 178 to 224 s each on one H100."]}